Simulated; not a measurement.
{"formula": "Ba4TiN4", "space_group": "P-1", "property": "point defect", "of": {"defect": "interstitial H"}, "method": {"name": "r²SCAN supercell at one k-point, searched from several starting structures in PBEsol, relaxed in VASP, given its energies by single points in our DFT code, corrected for its size, and set against HSE06's band edges", "program": "VASP 6.6.1 for the supercells' structures, with our DFT code for their energies, our DFT code for the band edges and the permittivity, and pydefect 0.10.1 for the correction", "known_error": "Hydrogen's levels were 0.07 eV from measured ones on average in eight semiconductors; formation energies were 0.5 eV off for Schottky and Frenkel pairs, nearly all in halides, and a like calculation of neutral oxygen vacancies was 0.8 eV off. All those tests but the oxygen vacancies' had VASP's energies for the supercells, and not our DFT code's. The cells weren't relaxed again in our DFT code, which would usually change the energies only slightly. A capture's relaxation and emission peak are more sensitive to that."}, "notes": ["Charges from +1 to −1 were calculated, in a supercell of 54 atoms whose images lie 10.7 Å apart. There, at one mean-value k-point, away from Γ, VASP relaxed eleven defect structures with PBEsol, and then, with r²SCAN, the best at each charge that the defect held. A relaxation stops, often at its first step in the second functional, once it is predicted to gain under 4 meV more in the first or 8 meV in the second, and that gain is counted. One that runs out of steps may have up to 50 meV left. The size correction (after Kumagai and Oba) uses a static permittivity of 21 to 31 by axis.", "Only its likeliest places were calculated, so a lower one may have been missed. Only the nearest neighbours are listed, so longer bonds may be left out.", "The remaining notes are on the crystal's structure and ground state.", "The gap in r²SCAN is typically 20 to 30% too narrow, by our tests."], "caution": "Some of these results are doubtful; see the notes after them.", "values": {"host_band_gap_eV": 1.67, "stable_charges": [1, -1], "transition_levels": [{"charges": "+1/-1", "above_valence_band_eV": 1.06, "below_conduction_band_eV": 0.61}], "formation_energy_with_fermi_level_at_valence_band_top_eV": {"+1": -0.61, "0": 0.7, "-1": 1.5}, "formation_energy_with_fermi_level_in_mid_gap_eV": 0.22, "growth_for_these_energies": {"chemical_potentials_from_elements_at_0_K_eV": {"H": -0.91}, "in_equilibrium_with": ["the phases into which the crystal would decompose, in its place", "solid Ba₁₂N₇ from our own calculations", "solid BaN₂ from the Materials Project", "solid BaNH (structure by analogy)"]}, "capture_of_a_carrier": {"charge_before": 0, "captures": "electron", "zero_phonon_line_eV": 0.87, "relaxation_energy_eV": null, "mean_phonon_energy_meV": null, "huang_rhys_factor": null, "classical_barrier_to_nonradiative_capture_eV": null, "emission_peak_if_radiative_eV": null, "emission_width_at_300_K_eV": null}}, "structure": {"cell": {"a": 6.716, "b": 6.79, "c": 9.646, "alpha": 72.2, "beta": 79.42, "gamma": 66}, "sites": [["Ba", "2i", 0.2114, 0.005, 0.0617], ["Ba", "2i", 0.2471, 0.7304, 0.4604], ["Ba", "2i", 0.2697, 0.0766, 0.6542], ["Ba", "2i", 0.2914, 0.5245, 0.8797], ["Ti", "2i", 0.2312, 0.3381, 0.2562], ["N", "2i", 0.035, 0.1746, 0.3177], ["N", "2i", 0.0755, 0.6388, 0.1373], ["N", "2i", 0.4004, 0.3141, 0.4113], ["N", "2i", 0.4591, 0.1807, 0.1267]], "relaxed_in": "r²SCAN", "starting_structure": "a calculated one from the Materials Project"}, "ground_state": {"method": "r²SCAN", "program": "our DFT code", "energy_above_hull_meV_per_atom": 44, "magnetic_order": "none"}, "notes_on_the_results": {"notes": ["Aligned by the mean electrostatic potential, HSE06's valence-band top lies 0.43 eV below r²SCAN's, and its conduction-band bottom 0.16 eV above r²SCAN's, whose gap is 1.09 eV with the supercell's settings. Unless it is said below, a deep level stays put while those edges move, so its depth changes by that edge's shift.", "The formation energies and levels are from single points in our DFT code with r²SCAN, at the same k-point, on the structures that VASP relaxed: the perfect cell's and the defect's at charges of +1, 0 and −1. The elements' energies are our DFT code's too, as the chemical potentials are. The structures, the spins, the orbitals that decide which states count and the relaxation that follows a capture are VASP's. So are r²SCAN's own gap and band edges above.", "The level (+1/−1) takes more than one electron at once (negative U), and there the charge 0 lies 0.25 eV higher.", "At a charge of +1, it has 1 N at 1.04 Å. At a charge of −1, it has 4 Ba at 2.42 to 2.65 Å.", "By these energies the crystal can't form from N₂ at 1000 K and 1 bar (−1.03 eV for N), so, of the growths that its competing phases allow, the one that needs the least of that gas is taken, whether or not it is the best. These energies put the crystal 44 meV per atom above its competing phases of other formulas, so it is taken as level with them, which narrows the chemical potentials' range or fixes them. From H₂ gas at 1000 K and 1 bar, whatever else that would form, H⁺ costs −0.82 eV with the Fermi level at the valence-band top.", "At a charge of 0 the defect can capture an electron from the conduction-band bottom, which frees 0.87 eV. The energy that the atoms then give to phonons is uncertain, since before they move the captured carrier may lie partly in a band, so it isn't given, and nor is what follows from it. Any error in HSE06's gap passes into these energies. This capture is at the level (0/−1), 0.80 eV above the valence-band top and 0.87 eV below the conduction-band bottom. That isn't among the levels above, since the state at a charge of 0 misses being stable by 0.25 eV where it comes nearest. In that state, with one unpaired electron and 40% of the atoms' spin on two Ba, it has 1 N at 1.04 Å.", "With the Fermi level less than 0.61 eV above the valence-band top, or less than 0.17 eV below the conduction-band bottom, its energy is below zero, so it would form until it had pushed the Fermi level back."]}, "run_times": {"this_property": ["Our DFT code, r²SCAN single point (18 atoms, 24 k-points): 18 s on 4 vCPUs (Intel Xeon).", "Our DFT code, HSE06 single point with band energies (18 atoms, 48 k-points, bands at 1 k-point): 2.6 min on 32 vCPUs (Intel Xeon).", "Our DFT code, r²SCAN single point with band energies (18 atoms, 60 k-points, bands at 4 k-points): 10 s on 16 vCPUs (Intel Xeon).", "Our DFT code, r²SCAN DFPT Γ-point phonons, permittivity and Born charges with their ground state (18 atoms, 75 k-points, further k-points of its own for the field's response): 91 s on 16 vCPUs (AMD EPYC).", "pydefect, finite-size charge corrections, 13 runs: 2 to 4 s each on 4 vCPUs (Intel Xeon), summing to 41 s.", "Our DFT code, r²SCAN single point, 4 runs (1 k-point): from 18 s (54 atoms) to 44 s (55 atoms, spin-polarised) on 4 vCPUs (Intel Xeon), summing to 2.0 min.", "Its runs, timed or not, include those on the perfect crystal, and any on an element, but not those behind its hull of competing phases."]}}